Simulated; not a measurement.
{"formula": "MgRu2Ge2", "space_group": "P4/mbm", "property": "electric field gradients and quadrupole couplings", "method": {"name": "r²SCAN", "program": "dft", "known_error": "In our tests on 74 crystals, 83 quadrupole couplings of various elements lay typically 10% from the measured ones, and within 25% four times in five, though small ones can be far off."}, "notes": ["The gradients are for atoms at rest. Vzz is the tensor's principal value of largest size. A coupling is the size of eQVzz/h, for the isotope's tabulated quadrupole moment Q (Stone, IAEA, INDC(NDS)-0833, 2021)."], "caution": "Some of these results are doubtful; see the notes after them.", "structure": {"cell": {"a": 7.127, "c": 2.924}, "sites": [["Mg", "2a", 0, 0, 0], ["Ru", "4h", 0.1515, 0.6515, 0.5], ["Ge", "4g", 0.3569, 0.8569, 0]], "relaxed_in": "r²SCAN", "starting_structure": "a calculated one from the Alexandria database"}, "values": {"sites": {"Mg": {"Vzz_1e21_V_per_m2": 0.4, "asymmetry": 0.0, "Vzz_axis": "along c (towards a neighbouring Mg)", "isotope": "25Mg", "quadrupole_coupling_size_MHz": 1.91, "highest_NQR_line_MHz": 0.573}, "Ru": {"Vzz_1e21_V_per_m2": 1.79, "asymmetry": 0.76, "isotope": "101Ru", "quadrupole_coupling_size_MHz": 19.9, "highest_NQR_line_MHz": 5.49}, "Ge": {"Vzz_1e21_V_per_m2": -5.92, "asymmetry": 0.76, "isotope": "73Ge", "quadrupole_coupling_size_MHz": 28.1, "highest_NQR_line_MHz": 4.45}}}, "ground_state": {"method": "r²SCAN", "program": "dft", "energy_above_hull_meV_per_atom": 79, "magnetic_order": "none"}, "notes_on_the_results": {"notes": ["At Ru and Ge, a coarser mesh of k-points may change the gradient by up to a quarter, or by 0.04 × 10²¹ V/m² where it is small."]}, "run_times": {"this_property": ["r²SCAN single point with electric field gradients (10 atoms, 2,560 k-points): 16 s on 16 vCPUs (AMD EPYC).", "r²SCAN single point with electric field gradients (10 atoms, 1,274 k-points): 29 s on 4 vCPUs (AMD EPYC).", "Together these used 6.2 vCPU-minutes."]}}